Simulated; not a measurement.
{"formula": "K2InCl4F", "space_group": "P4/mmm", "property": "orbital make-up of the electronic states", "method": {"name": "r²SCAN+rVV10, with Löwdin's projections of the states", "program": "our DFT code", "known_error": "In our tests on 61 crystals, our DFT code and VASP agreed within 0.05 eV on a centre and 1 point on a share nine times in ten, but another choice of orbitals often changes a share by 10 to 60% of itself, and typically moves a centre by 0.1 eV, or by 0.3 for an early metal's d and 0.7 for a metal's p."}, "notes": ["Our DFT code projects the states on free atoms' orbitals, made orthogonal by Löwdin's method, and our own script averages over energy, so counts and shares are approximate.", "A shell's centre is the mean energy of the middle 80% of its filled states, over all its element's atoms, and its marks are the means around their 10% and 90% points. Its count includes its share of the bonds, so a formally empty shell has one too.", "What a shell has below the lowest energy that is counted, as in the 2s bands of N, O and F, is left out, so its count can be short.", "Energies are from the valence-band top, and states are counted down to −12 eV, or −17 for K 3p and In 5s. A shell may have gaps between its marks, so its centre is a mean and needn't be a level. Weight in a distant band can pull a mark far out, and the centre too.", "The shares of the highest filled and the lowest empty state are means over any states that are degenerate with them. Those within 0.3 eV can differ, since a flatter band nearby can outweigh that state.", "The rest of the states lies in shells that aren't named, such as most elements' outer s, or in no orbital, as between the atoms. Most metals' empty p shells aren't projected on, so their neighbours' counts and shares take in part of that weight.", "These states are calculated without spin–orbit coupling, which would split In 5p.", "The remaining notes are on the crystal's structure and ground state.", "The gap of a halide in r²SCAN+rVV10 is typically 25 to 35% too narrow, by our tests."], "structure": {"cell": {"a": 7.132, "c": 4.225}, "sites": [["K", "2e", 0, 0.5, 0.5], ["In", "1a", 0, 0, 0], ["Cl", "4j", 0.2466, 0.2466, 0], ["F", "1b", 0, 0, 0.5]], "relaxed_in": "r²SCAN+rVV10", "starting_structure": "a calculated one, made by putting other elements into a structure from the Materials Project or the Crystallography Open Database and relaxing it with the learned potential PET-OMat"}, "values": {"filled_shells": {"K 3p": {"electrons_per_atom": 6.0, "centre_eV": -11.35, "lower_mark_eV": -11.4, "upper_mark_eV": -11.3}, "In 5s": {"electrons_per_atom": 0.7, "centre_eV": -5.78, "lower_mark_eV": -13.9, "upper_mark_eV": -2.7}, "In 5p": {"electrons_per_atom": 0.8, "centre_eV": -2.66, "lower_mark_eV": -4.5, "upper_mark_eV": -1.5}, "Cl 3p": {"electrons_per_atom": 5.6, "centre_eV": -1.14, "lower_mark_eV": -2.4, "upper_mark_eV": -0.4}, "F 2p": {"electrons_per_atom": 5.6, "centre_eV": -3.36, "lower_mark_eV": -5.4, "upper_mark_eV": -1.7}}, "shares_within_0.3_eV_of_the_valence_band_top_percent": {"Cl 3p": 98, "the rest": 1}, "shares_within_0.3_eV_of_the_conduction_band_bottom_percent": {"In 5s": 42, "Cl 3p": 26, "the rest": 31}, "shares_of_the_highest_filled_state_percent": {"Cl 3p": 100}, "shares_of_the_lowest_empty_state_percent": {"In 5s": 40, "Cl 3p": 24, "the rest": 35}}, "ground_state": {"method": "r²SCAN+rVV10", "program": "our DFT code", "energy_above_hull_meV_per_atom": 0, "magnetic_order": "none"}, "notes_on_the_results": {"notes": ["The highest energy at which K 3p holds most of the states is −11.22 eV, and the next band begins 5.40 eV above that."]}, "run_times": {"this_property": ["Our DFT code, r²SCAN+rVV10 single point with density of states (8 atoms, 96 k-points, 832-point k-mesh for the density of states): 7 s on 16 vCPUs (AMD EPYC)."]}}